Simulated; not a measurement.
{"material": "NbPtSi on SiGe(001)", "family": "metallic compounds on silicon and germanium", "design": {"semiconductor": "SiGe", "face": "(001)", "contact": "NbPtSi"}, "name": "NbPtSi on SiGe(001)", "semiconductor": "SiGe", "semiconductor_face": "(001)", "contact": "NbPtSi", "contact_structure": "relaxed from COD 1522281", "contact_space_group": "Pnma", "spin": "none, so any magnetic order is left out", "terminating_element": null, "segregated_element": null, "method": "Periodic cells of alternating semiconductor and contact, each with two interfaces and its own orientation of the contact, which takes the strain. The learned potential PET-MAD chose each cell's endings and arrangement. Our DFT code then relaxed all but the semiconductor's middle in r²SCAN (PAW, 480 eV). A barrier joins r²SCAN's Fermi level to the bulk's HSE06 band edges through the electrostatic potential in that middle, with spin–orbit coupling in the valence edge. It and the interface energy are means of the cell's two interfaces. The interface energy is against the bulk semiconductor and the strained contact, whose strain energy is the learned potential's, at the chemical potentials given, which are in the middle of any range that is left free, and against the pure element for any added atoms. That with no reservoir has each cell at the potentials that favour it least, of those that the two crystals allow. A relaxation has settled once its forces are under 0.12 eV/Å and the next step promises under 0.03 eV, or once they are under 0.35 eV/Å and two steps have gained under 0.03 eV.", "check_against_measurements": {"summary": "This method failed its comparison with measurements on such contacts. Against published barriers of 12 compound contacts on Si and Ge, half of them sputtered nitrides and most with one reading, it was 0.30 eV off (root mean square). The difference between two contacts was 0.36 eV off, which is worse than the 0.26 eV of predicting none, and had the right sign in only 7 of 18 pairs that differ by 0.2 eV or more. Three of the nitrides, including the worst miss, had an amorphous layer at the interface, which the calculation lacks, but it fails without them too. SiGe and interface energies are unchecked. So these values are this method's, and aren't known to be a real contact's.", "properties": {}}, "notes": ["with one cell, the barrier is that of the arrangement found, and another search could give a different one", "every interface is clean and at 0 K; the search lets the outer 3 to 4 Å of each crystal mix, which for a reactive metal can take up most or all of the contact, as that may be only 11 Å thick", "the search is short and can miss the lowest arrangement, and the barriers have no image lowering or band bending", "the k-mesh is shifted to leave out the zone's centre, so states at a band's very edge aren't sampled; a negative barrier means that the Fermi level lies in the band, and its size is rough", "VASP supplied the band edges' small steps from the k-mesh to the true extrema, and the spin–orbit shift", "SiGe is an ordered crystal, which stands for the alloy with equal parts"], "caution": "Some of these results are doubtful; see the notes after them.", "electron_barrier_eV": 0.79, "hole_barrier_eV": 0.24, "hse06_band_gap_eV": 1.03, "interface_energy_J_per_m2": 0.76, "interface_energy_with_no_reservoir_J_per_m2": 1.44, "values_are": "means over the cells", "cells_without_a_result": 0, "barrier_standard_error_eV": 0.16, "barrier_standard_error_is": "from the difference between a cell's two interfaces", "chemical_potentials_against_the_elements_eV": {"Si": 0.01, "Ge": 0.01, "Nb": -1.3, "Pt": -1.3}, "cells": [{"contact_face": "(100)", "contact_strains_percent": [6.2, 2.7], "area_angstrom2": 61.5, "formula": "Ge36Nb16Pt20Si60", "electron_barrier_eV": 0.79, "hole_barrier_eV": 0.24, "interface_energy_J_per_m2": 0.76, "rough_electron_barriers_at_the_semiconductors_upper_and_lower_faces_from_the_field_in_its_middle_eV": [0.95, 0.63], "k_mesh": [4, 4, 1], "largest_force_eV_per_angstrom": 0.095, "relaxation_settled": true, "thickest_mixed_layer_angstrom": 0.0, "contact_atoms": 56, "contact_atoms_over_3.6_angstrom_from_the_semiconductors": 37, "structure_from_the_learned_potential": {"lattice_angstrom": [[7.841, 0.0, 0.0], [0.0, 7.841, 0.0], [2.023, -3.936, 41.192]], "species": ["Pt", "Pt", "Nb", "Nb", "Nb", "Nb", "Pt", "Pt", "Si", "Si", "Si", "Si", "Pt", "Pt", "Si", "Si", "Si", "Si", "Ge", "Ge", "Ge", "Ge", "Si", "Si", "Si", "Si", "Ge", "Ge", "Ge", "Ge", "Si", "Si", "Si", "Si", "Ge", "Ge", "Ge", "Ge", "Si", "Si", "Si", "Si", "Ge", "Ge", "Ge", "Ge", "Si", "Si", "Si", "Si", "Ge", "Ge", "Ge", "Ge", "Si", "Si", "Si", "Si", "Ge", "Ge", "Ge", "Ge", "Si", "Si", "Si", "Si", "Ge", "Ge", "Ge", "Ge", "Si", "Si", "Si", "Si", "Ge", "Ge", "Ge", "Ge", "Si", "Si", "Si", "Si", "Ge", "Ge", "Ge", "Ge", "Si", "Si", "Si", "Si", "Pt", "Pt", "Si", "Si", "Si", "Si", "Pt", "Pt", "Nb", "Nb", "Nb", "Nb", "Pt", "Pt", "Si", "Si", "Si", "Si", "Pt", "Pt", "Nb", "Nb", "Nb", "Nb", "Pt", "Pt", "Si", "Si", "Si", "Si", "Pt", "Pt", "Nb", "Nb", "Nb", "Nb", "Pt", "Pt", "Si", "Si", "Si", "Si"], "cartesian_positions_angstrom": [[4.879, 5.881, -16.16], [4.879, 1.959, -16.16], [1.785, 1.959, -15.41], [1.785, 5.884, -15.41], [6.927, 7.844, -15.122], [6.926, 3.924, -15.122], [3.84, 7.83, -14.022], [3.838, 3.91, -14.023], [5.338, 5.871, -13.81], [5.338, 1.951, -13.809], [1.345, 7.844, -13.646], [1.344, 3.924, -13.649], [7.738, 1.966, -13.055], [7.738, 5.886, -13.055], [6.936, 7.844, -11.746], [6.935, 3.924, -11.746], [4.522, 7.848, -11.73], [4.521, 3.928, -11.731], [3.977, 5.887, -10.424], [3.977, 1.967, -10.424], [7.778, 1.958, -10.399], [7.779, 5.878, -10.399], [1.968, 1.964, -9.123], [1.968, 5.885, -9.123], [5.849, 5.887, -8.956], [5.849, 1.967, -8.956], [1.957, 7.845, -7.695], [1.957, 3.924, -7.695], [5.887, 7.847, -7.579], [5.887, 3.926, -7.579], [3.901, 3.922, -6.248], [3.9, 0.001, -6.248], [0.022, 3.922, -6.243], [0.022, 0.001, -6.243], [3.921, 5.881, -4.852], [3.921, 1.96, -4.852], [0.0, 5.881, -4.852], [0.0, 1.96, -4.852], [5.881, 1.96, -3.465], [5.881, 5.881, -3.465], [1.96, 1.96, -3.465], [1.96, 5.881, -3.465], [5.881, 3.921, -2.079], [5.881, 0.0, -2.079], [1.96, 3.921, -2.079], [1.96, 0.0, -2.079], [0.0, 0.0, -0.693], [0.0, 3.921, -0.693], [3.921, 0.0, -0.693], [3.921, 3.921, -0.693], [0.0, 1.96, 0.693], [0.0, 5.881, 0.693], [3.921, 1.96, 0.693], [3.921, 5.881, 0.693], [1.96, 5.881, 2.079], [1.96, 1.96, 2.079], [5.881, 5.881, 2.079], [5.881, 1.96, 2.079], [1.96, 0.0, 3.465], [1.96, 3.921, 3.465], [5.881, 0.0, 3.465], [5.881, 3.921, 3.465], [3.921, 3.921, 4.852], [3.921, 0.0, 4.852], [7.841, 3.921, 4.852], [7.841, 0.0, 4.852], [3.925, 5.89, 6.244], [3.925, 1.948, 6.244], [7.836, 5.89, 6.244], [7.836, 1.949, 6.244], [1.96, 5.886, 7.627], [1.96, 1.946, 7.625], [5.88, 5.915, 7.65], [5.88, 1.918, 7.648], [5.888, 3.915, 8.96], [1.962, 3.914, 8.992], [1.952, 7.836, 9.039], [5.884, 7.837, 9.133], [3.947, 3.914, 10.349], [7.823, 3.914, 10.357], [3.857, 7.834, 10.501], [0.057, 7.833, 10.521], [3.853, 2.02, 11.805], [3.852, 5.804, 11.806], [0.016, 2.024, 11.822], [0.014, 5.798, 11.824], [5.837, 1.971, 13.164], [5.836, 5.85, 13.164], [1.967, 5.161, 13.21], [1.967, 2.664, 13.212], [5.9, 7.831, 14.63], [5.892, 3.91, 14.683], [3.522, 7.829, 15.199], [7.307, 1.942, 15.241], [7.308, 5.881, 15.24], [3.518, 3.908, 15.245], [2.006, 5.891, 15.498], [2.002, 1.929, 15.497], [5.003, 5.909, 16.668], [5.003, 1.917, 16.669], [7.751, 7.833, 16.978], [7.762, 3.914, 16.977], [2.909, 7.828, 17.575], [2.968, 3.908, 17.612], [1.521, 5.86, 18.118], [1.521, 1.957, 18.118], [5.401, 7.832, 18.39], [5.415, 3.912, 18.364], [6.956, 5.869, 18.908], [6.957, 1.947, 18.908], [3.79, 5.888, 19.598], [3.79, 1.932, 19.599], [1.103, 7.829, 19.938], [1.105, 3.909, 19.934], [5.811, 7.827, 20.789], [5.797, 3.906, 20.772], [7.336, 5.862, 21.287], [7.336, 1.948, 21.287], [3.407, 7.827, 21.417], [3.406, 3.907, 21.404], [1.903, 5.866, 21.933], [1.903, 1.945, 21.932], [5.028, 5.866, 22.761], [5.027, 1.948, 22.761], [7.722, 7.828, 23.079], [7.717, 3.907, 23.076], [3.033, 7.823, 23.814], [3.03, 3.903, 23.806], [1.505, 5.865, 24.336], [1.505, 1.946, 24.336], [5.427, 7.827, 24.579], [5.424, 3.906, 24.578]]}, "structure_relaxed_in_r2scan": {"lattice_angstrom": [[7.841, 0.0, 0.0], [0.0, 7.841, 0.0], [1.988, -3.932, 41.226]], "species": ["Pt", "Pt", "Nb", "Nb", "Nb", "Nb", "Pt", "Pt", "Si", "Si", "Si", "Si", "Pt", "Pt", "Si", "Si", "Si", "Si", "Ge", "Ge", "Ge", "Ge", "Si", "Si", "Si", "Si", "Ge", "Ge", "Ge", "Ge", "Si", "Si", "Si", "Si", "Ge", "Ge", "Ge", "Ge", "Si", "Si", "Si", "Si", "Ge", "Ge", "Ge", "Ge", "Si", "Si", "Si", "Si", "Ge", "Ge", "Ge", "Ge", "Si", "Si", "Si", "Si", "Ge", "Ge", "Ge", "Ge", "Si", "Si", "Si", "Si", "Ge", "Ge", "Ge", "Ge", "Si", "Si", "Si", "Si", "Ge", "Ge", "Ge", "Ge", "Si", "Si", "Si", "Si", "Ge", "Ge", "Ge", "Ge", "Si", "Si", "Si", "Si", "Pt", "Pt", "Si", "Si", "Si", "Si", "Pt", "Pt", "Nb", "Nb", "Nb", "Nb", "Pt", "Pt", "Si", "Si", "Si", "Si", "Pt", "Pt", "Nb", "Nb", "Nb", "Nb", "Pt", "Pt", "Si", "Si", "Si", "Si", "Pt", "Pt", "Nb", "Nb", "Nb", "Nb", "Pt", "Pt", "Si", "Si", "Si", "Si"], "cartesian_positions_angstrom": [[4.934, 5.888, -16.22], [4.935, 1.963, -16.221], [1.78, 1.953, -15.344], [1.78, 5.893, -15.344], [6.986, 7.845, -15.12], [6.979, 3.925, -15.12], [3.819, 7.84, -14.02], [3.818, 3.92, -14.02], [5.356, 5.879, -13.879], [5.356, 1.961, -13.879], [1.371, 7.844, -13.601], [1.369, 3.923, -13.617], [7.696, 1.963, -13.035], [7.696, 5.885, -13.035], [6.903, 7.843, -11.698], [6.903, 3.922, -11.701], [4.499, 7.844, -11.733], [4.498, 3.923, -11.733], [3.935, 5.884, -10.439], [3.935, 1.963, -10.439], [7.773, 1.962, -10.409], [7.773, 5.88, -10.409], [1.952, 1.962, -9.096], [1.952, 5.882, -9.096], [5.828, 5.882, -8.973], [5.828, 1.962, -8.973], [1.947, 7.842, -7.681], [1.947, 3.922, -7.68], [5.884, 7.842, -7.602], [5.884, 3.922, -7.602], [3.902, 3.921, -6.25], [3.902, 0.0, -6.25], [0.01, 3.921, -6.242], [0.01, 0.0, -6.242], [3.921, 5.881, -4.852], [3.921, 1.96, -4.852], [0.0, 5.881, -4.852], [0.0, 1.96, -4.852], [5.881, 1.96, -3.465], [5.881, 5.881, -3.465], [1.96, 1.96, -3.465], [1.96, 5.881, -3.465], [5.881, 3.921, -2.079], [5.881, 0.0, -2.079], [1.96, 3.921, -2.079], [1.96, 0.0, -2.079], [0.0, 0.0, -0.693], [0.0, 3.921, -0.693], [3.921, 0.0, -0.693], [3.921, 3.921, -0.693], [0.0, 1.96, 0.693], [0.0, 5.881, 0.693], [3.921, 1.96, 0.693], [3.921, 5.881, 0.693], [1.96, 5.881, 2.079], [1.96, 1.96, 2.079], [5.881, 5.881, 2.079], [5.881, 1.96, 2.079], [1.96, 0.0, 3.465], [1.96, 3.921, 3.465], [5.881, 0.0, 3.465], [5.881, 3.921, 3.465], [3.921, 3.921, 4.852], [3.921, 0.0, 4.852], [7.841, 3.921, 4.852], [7.841, 0.0, 4.852], [3.925, 5.89, 6.247], [3.925, 1.951, 6.247], [7.835, 5.89, 6.244], [7.835, 1.95, 6.244], [1.956, 5.886, 7.623], [1.956, 1.952, 7.624], [5.882, 5.915, 7.652], [5.882, 1.922, 7.653], [5.884, 3.919, 8.97], [1.962, 3.919, 8.994], [1.954, 7.839, 9.023], [5.881, 7.839, 9.138], [3.941, 3.918, 10.353], [7.825, 3.918, 10.361], [3.85, 7.839, 10.491], [0.063, 7.839, 10.505], [3.838, 2.02, 11.813], [3.839, 5.815, 11.813], [0.005, 2.022, 11.832], [0.006, 5.813, 11.832], [5.817, 1.985, 13.164], [5.818, 5.847, 13.164], [1.956, 5.154, 13.204], [1.956, 2.68, 13.204], [5.882, 7.836, 14.646], [5.887, 3.916, 14.703], [3.507, 7.836, 15.218], [7.344, 1.944, 15.2], [7.344, 5.886, 15.2], [3.523, 3.915, 15.278], [1.994, 5.895, 15.512], [1.994, 1.936, 15.511], [5.025, 5.899, 16.639], [5.026, 1.932, 16.639], [7.702, 7.836, 16.932], [7.707, 3.915, 16.955], [2.911, 7.835, 17.596], [2.967, 3.914, 17.649], [1.513, 5.871, 18.09], [1.513, 1.958, 18.09], [5.356, 7.836, 18.388], [5.378, 3.915, 18.378], [6.99, 5.879, 18.905], [6.989, 1.95, 18.906], [3.752, 5.9, 19.628], [3.752, 1.929, 19.628], [1.163, 7.835, 19.975], [1.164, 3.914, 19.975], [5.803, 7.835, 20.746], [5.782, 3.915, 20.736], [7.368, 5.87, 21.255], [7.368, 1.959, 21.256], [3.441, 7.834, 21.482], [3.431, 3.914, 21.462], [1.912, 5.879, 21.971], [1.912, 1.948, 21.972], [5.09, 5.874, 22.758], [5.09, 1.954, 22.758], [7.716, 7.835, 23.062], [7.718, 3.914, 23.054], [3.082, 7.833, 23.865], [3.074, 3.912, 23.849], [1.486, 5.874, 24.335], [1.485, 1.952, 24.335], [5.442, 7.835, 24.637], [5.438, 3.914, 24.632]]}}], "notes_on_the_results": {"notes": ["at hole barriers under 0.13 eV the Fermi level is inside r²SCAN's own valence band, whose holes may hold the barrier up", "the search could add or remove atoms at the chemical potentials given, as if from a reservoir, and the interface energy includes what that gained; had the two crystals been their only source, with pure elements left over, the same cells would give 1.44 J/m², or less if those elements reacted in turn"]}, "run_times": ["structure search with the learned potential PET-MAD, 2 runs (114 to 132 atoms): 543 to 769 s each on 16 vCPUs (AMD EPYC).", "r²SCAN relaxation in our DFT code (132 atoms): 164 s on 16 vCPUs (Intel Xeon).", "r²SCAN single point in our DFT code (132 atoms): 798 s on 16 vCPUs (Intel Xeon)."]}